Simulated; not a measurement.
{"film": "amorphous InGaZnO₄ of low density (4.75 g/cm³)", "defect": "an oxygen vacancy", "method": "Plane-wave PAW DFT in VASP 6.6.1, with the potentials In_d, Ga_d_GW, Zn, O and H, at 450 eV, in a periodic amorphous cell of about 72 metal atoms, made self-consistent at the one k-point (¼, ¼, ¼). Each run begins with a rough one in PBEsol, which in a charged cell gives a BRMIX warning, as it starts from neutral atoms. Every run is a single point at a structure that r²SCAN relaxed in our DFT code, in a cell that a learned potential had quenched. A defect's structure is a minimum from a search about one site. It needn't be the lowest there, nor its charge the stable one. The cell has one defect for about 100 O, and a uniform background cancels any charge. Its O are matched to the perfect film's by the least movement, which also names any vacant site, and a distance from the defect is from the nearest of that site and its H. The O K edge is the absorption of X-rays by one O's 1s electron, in the dipole approximation, as the mean of three polarisations. The cell is made self-consistent, without spin, with a whole 1s electron or half of one taken from that O and from the cell, in the meta-GGA r²SCAN or LAK. With that density held, the empty levels are found at four special k-points. A line's energy is its level, plus the cost in total energy of the whole hole in the same functional, plus one constant for each method, which puts crystalline ZnO's highest peak at 537.6 eV, the median of seven published spectra, which span 1.1 eV. Lines are Gaussians, 1 eV wide at half height, and there are no vibrations or excitations of a second electron. Everything is for 528 to 548 eV. The edge is where the cross-section first reaches 0.25 Mb, the mean energy is weighted by it, and a peak is a maximum that stands out by 3% of the highest. An initial-state shift is the depth of r²SCAN's 1s level with no hole, less the mean in the perfect cell. For that, the levels of the half of the atoms that lie furthest from the defect are aligned with the perfect cell's. The O is the hydroxyl's, or at a vacancy the one within 4 Å whose level the vacancy changes most, up or down. It's compared with the O at the same site of the perfect film. A film's spectrum would be the mean over all its O. In, Ga and Zn count as bonded to O within 2.65, 2.35 and 2.5 Å, and to H within 2.45, 2.2 and 2.25, and H to O within 1.3.", "film's_making": "The film is modelled by 8 cubic, periodic and stoichiometric cells of 168 atoms, with no surface and no hydrogen of their own. A learned potential cooled each from a melt, at 10 K/ps from 1,900 to 700 K, in a swollen box that it then released, which left it less dense, with wider voids. r²SCAN relaxed the cells to zero pressure, though a cube keeps a shear stress of about 1 GPa, and aged them: it put a vacancy (neutral, and +2) or a proton at each O, or a hydride beside each metal atom, relaxed, undid that and relaxed again, and kept any form that was over 0.04 eV lower with no O–O or metal–metal bond. A wider search can still find lower ones. A sputtered or ALD film isn't made so, and its structure may differ.", "known_errors": "At three sites in r²SCAN with a whole hole, a 3×3×3 mesh in place of the four k-points changed the cross-section by 1% on average, and moved the edge and peaks by at most 0.1 eV, though a faint peak can come or go. No larger cell was tried, and no second code has repeated a spectrum.", "lab_check": "Six measured peaks of crystalline β-Ga₂O₃, In₂O₃ and Mg(OH)₂ were compared with our nearest ones. On the scale that we had fixed beforehand, from the highest peaks of ZnO and MgO, r²SCAN's with a whole hole were 1.0 eV off on average, or 30% of the peaks' spacing, which misses our bar of 15%. That matched different peaks of MgO, so after seeing the spectra we set the scale here on ZnO alone. On it the miss is 0.5 eV (15%) with a whole hole in either functional, which is no fresh test. Half a hole does as well on the oxides, but gives no separate first peak in the hydroxide. The heights weren't checked, and we found no measured spectrum of a film like these or of a defect.", "series": "O K edges: oxygen vacancies in amorphous InGaZnO₄ of low density (4.75 g/cm³)", "cell": {"name": "cell 8, site 141", "atoms_with_no_defect": "In24 Ga24 Zn24 O96", "side_Å": 13.98, "film's_density_g/cm³": 4.75}, "charge": "0", "metals_about_the_vacant_site_in_the_perfect_film": "In2Ga", "atoms_within_4_Å_of_the_defect_or_described_below,_by_their_numbers_in_this_cell,_xyz_in_Å": "the vacant site: 0.00 0.00 0.00; In 0: -0.63 -0.09 -1.32; Ga 35: -1.43 0.57 1.08; O 161: 1.91 1.81 0.32; O 159: 1.03 0.38 -2.48; O 107: 1.48 -0.12 2.49; Zn 67: 1.10 1.84 2.05; O 111: -1.81 -0.93 2.18; O 79: 0.86 -2.55 1.35; O 81: -0.82 1.93 2.20; In 3: 2.57 -1.29 1.08; O 105: -0.06 -2.06 -2.28; O 164: -3.02 1.28 0.46; O 127: 2.71 -1.59 -1.07; Ga 40: 1.64 -1.36 -2.60; O 140: -1.48 2.17 -2.11; O 163: -2.67 -0.27 -2.05; In 2: -0.03 -1.58 2.99; In 22: 2.37 1.80 -1.87; Ga 44: -3.03 1.49 -1.44", "about_this_form": ["The film doesn't go back once this defect is undone, so its changes include a lasting rearrangement."], "O": "atom 140", "is": "the most changed O within 4 Å", "neighbours_(and_how_many_O_each_metal_has)": "Ga at 1.82 Å (4 O), Zn at 1.88 Å (3 O), In at 2.54 Å (4 O)", "from_the_defect_Å": 3.37, "in_the_perfect_film": "Ga at 1.86 Å (4 O), Zn at 1.92 Å (3 O), In at 2.21 Å (5 O)", "moved_from_there_Å": 0.32, "initial-state_shift_in_r²SCAN_eV": -0.53, "of_which_the_change_from_the_perfect_film_eV": -0.8, "absorption_in_the_perfect_film": {"cross-section_in_Mb_at_every_0.5_eV_from_528_eV": {"r²SCAN, whole hole": "0.00 0.00 0.00 0.00 0.00 0.00 0.02 0.11 0.36 0.79 1.22 1.19 1.01 1.00 0.86 0.69 0.59 0.60 0.66 0.61 0.50 0.47 0.50 0.49 0.44 0.40 0.39 0.42 0.44 0.45 0.45 0.43 0.38 0.35 0.36 0.39 0.43 0.45 0.44 0.40 0.39", "r²SCAN, half a hole": "0.00 0.00 0.00 0.00 0.00 0.01 0.05 0.14 0.26 0.48 0.80 1.04 1.19 1.24 1.10 0.85 0.80 0.89 0.91 0.75 0.63 0.64 0.66 0.62 0.55 0.49 0.50 0.52 0.52 0.53 0.53 0.49 0.43 0.41 0.42 0.46 0.48 0.49 0.48 0.46 0.43", "LAK, whole hole": "0.00 0.00 0.00 0.00 0.00 0.01 0.04 0.18 0.51 0.99 1.26 1.13 1.00 0.84 0.71 0.63 0.58 0.62 0.63 0.55 0.47 0.46 0.49 0.47 0.42 0.38 0.36 0.39 0.43 0.45 0.43 0.38 0.36 0.36 0.38 0.40 0.43 0.43 0.41 0.38 0.37"}, "peaks_in_eV_(and_Mb)": {"r²SCAN, whole hole": "533.2 (1.27), 537.0 (0.66), 542.8 (0.45), 546.5 (0.45)", "r²SCAN, half a hole": "534.4 (1.24), 536.8 (0.93), 538.9 (0.67), 542.6 (0.53), 546.5 (0.49)", "LAK, whole hole": "533.0 (1.26), 536.8 (0.64), 542.5 (0.45), 546.2 (0.43)"}, "edge_eV": {"r²SCAN, whole hole": 531.82, "r²SCAN, half a hole": 531.96, "LAK, whole hole": 531.63}, "mean_energy_eV": {"r²SCAN, whole hole": 538.42, "r²SCAN, half a hole": 538.71, "LAK, whole hole": 538.28}}, "absorption_with_the_defect": {"cross-section_in_Mb_at_every_0.5_eV_from_528_eV": {"r²SCAN, whole hole": "0.00 0.00 0.00 0.00 0.02 0.09 0.21 0.37 0.56 0.73 0.83 1.10 1.33 1.10 0.69 0.49 0.47 0.50 0.49 0.42 0.38 0.39 0.42 0.44 0.41 0.40 0.46 0.55 0.58 0.51 0.43 0.37 0.36 0.38 0.42 0.46 0.47 0.45 0.43 0.44 0.46", "r²SCAN, half a hole": "0.00 0.00 0.00 0.01 0.04 0.10 0.20 0.30 0.42 0.50 0.64 1.01 1.48 1.47 1.02 0.76 0.72 0.71 0.61 0.51 0.48 0.51 0.54 0.51 0.45 0.48 0.56 0.65 0.65 0.58 0.49 0.44 0.42 0.44 0.48 0.52 0.52 0.49 0.48 0.50 0.50", "LAK, whole hole": "0.00 0.00 0.00 0.01 0.05 0.16 0.26 0.42 0.63 0.79 0.94 1.22 1.18 0.85 0.58 0.48 0.48 0.49 0.45 0.39 0.38 0.39 0.41 0.42 0.40 0.40 0.45 0.51 0.52 0.47 0.40 0.37 0.37 0.40 0.43 0.46 0.45 0.43 0.43 0.43 0.43"}, "peaks_in_eV_(and_Mb)": {"r²SCAN, whole hole": "534.0 (1.33), 536.7 (0.50), 541.9 (0.58)", "r²SCAN, half a hole": "534.2 (1.56), 539.0 (0.54), 541.8 (0.66)", "LAK, whole hole": "533.7 (1.26), 541.8 (0.53), 545.6 (0.47)"}, "edge_eV": {"r²SCAN, whole hole": 531.12, "r²SCAN, half a hole": 531.25, "LAK, whole hole": 530.94}, "mean_energy_eV": {"r²SCAN, whole hole": 538.45, "r²SCAN, half a hole": 538.64, "LAK, whole hole": 538.32}}, "change_from_the_perfect_film_eV": {"edge": {"r²SCAN, whole hole": -0.69, "r²SCAN, half a hole": -0.71, "LAK, whole hole": -0.69}, "mean energy": {"r²SCAN, whole hole": 0.03, "r²SCAN, half a hole": -0.07, "LAK, whole hole": 0.03}}, "run_times": ["r²SCAN ground state, with core levels and field gradients, in VASP, 2 runs (167 to 168 atoms): 868 to 887 s each on 16 vCPUs (AMD EPYC, Intel Xeon).", "r²SCAN single point with a core hole, and its absorption at that density, in VASP, 2 runs (167 to 168 atoms): 3,872 to 4,221 s each on 16 vCPUs (AMD EPYC).", "r²SCAN single point with half a core hole, and its absorption at that density, in VASP, 2 runs (167 to 168 atoms): 2,606 to 2,909 s each on 16 vCPUs (Intel Xeon).", "LAK single point with a core hole, and its absorption at that density, in VASP, 2 runs (167 to 168 atoms): 3,631 to 4,912 s each on 16 vCPUs (Intel Xeon).", "LAK ground state, with core levels and field gradients, in VASP, 2 runs (167 to 168 atoms): 1,235 to 1,357 s each on 16 vCPUs (AMD EPYC)."]}